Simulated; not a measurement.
{"material": "Cr(110) on TiAl-ended Ti₃AlN(001) (antiperovskite structure)", "family": "metal films on conducting carbides and nitrides", "design": {"metal": "Cr(110)", "substrate": "Ti3AlN(001):TiAl"}, "interface": "Cr(110) on TiAl-ended Ti₃AlN(001) (antiperovskite structure)", "metal_structure": "bcc", "model": "A clean film on a clean face, at 0 K. It is strained to a common cell with at least six of its atoms to a layer, and never to a smaller one or a multiple of that, even where the two lattices match, so it usually meets the face at many different sites. The work of adhesion is the work to part them, or twice the metal's surface energy if that is less. The contact angle follows from it by the Young–Dupré equation.", "method": "r²SCAN+rVV10 with PAW at 450 eV, in our DFT code. The learned potential PET-MAD searched for the face's reconstruction and the film's placing, and DFT relaxed the lowest that it found, with the ceramic's lower half held and the film's outer layers rigid. There is no dipole correction. Each material's crystal and surface energy, and an insulator's band edges, were calculated once beforehand, and aren't among this design's timed runs.", "check_against_measurements": {"summary": "The work of adhesion was compared with published wetting, mostly read at second hand (Samsonov 1980, Xiao 1996, Nicholas 1998, Frage 2002, and others). Nearly all is of liquid drops, whose works were divided by 0.78, the median ratio of the liquids' measured tensions to the calculated surface energies. Only six pairs on these crystals were scored, too few for a verdict. Changes between Ag, Cu, Co and Ni on TiN were 0.89 J/m² off, against 1.68 for predicting none. The one change of substrate was 2.7 J/m² off, against a single doubtful angle for Co on ZrN, so the least change is supported only for a change of metal. On TiN and TiC, Ag, Cu, Co and Sn came out 0.5 to 1.2 J/m² too high. Pairs that reacted in the laboratory or were disputed were left out, though some are allowed here, such as Co on TiC. The angle was not scored, and the height is unchecked. Those six are all on the rock salt structure. Two that were found later, Cu on Mo₂C and Ag on Ti₂SnC, were missed by 0.1 and 0.2 J/m². The second was calculated to wet fully, so its value is just twice silver's surface energy. The other structures are unchecked, as are films of Sb, Bi and compounds.", "properties": {"work of adhesion": {"bar": "missed, with an error in a change of 1.30 J/m² where at most 0.45 was allowed, on 4 independent changes where 8 were needed", "least_change_taken_as_resolved": "1.5 J/m²"}}}, "warnings": ["This face's ending names its highest atoms, or an ionic crystal's highest cation, which needn't make up its whole outer plane.", "This method makes chromium far too magnetic, with 2.4 to 2.8 μB inside test films and a lattice constant of 2.945 Å in our DFT code, and 2.7 μB and 2.950 Å for the crystal in VASP, against a measured 0.62 μB and 2.884 Å (as quoted by Harris-Lee et al. 2021, arXiv:2103.02532). Held nonmagnetic, in cells of other strains, its surface energy was a quarter higher, and its work to part about 0.1 J/m² higher on three oxides and 1.0 higher on one nitride. So its values needn't be real chromium's.", "The pair was screened for reactions by a potential with no spin, which can miss this metal's."], "work_of_adhesion_J_per_m2": 3.53, "work_to_part_J_per_m2": 3.53, "work_to_part_before_sides_relax_J_per_m2": 3.65, "work_to_part_by_PET_MAD_J_per_m2": 3.91, "given_back_as_sides_relax_J_per_m2": {"film": 0.05, "ceramic": 0.08}, "contact_angle_degrees": 83, "metal_surface_energy_J_per_m2": 3.13, "ceramic_surface_energy_mean_of_both_faces_J_per_m2": 2.02, "first_layer_above_highest_ceramic_atom_angstrom": 2.27, "first_layer_to_nearest_ceramic_atom": {"Cr–Ti": {"least_angstrom": 2.56, "mean_angstrom": 2.85, "film_atoms": 8, "film_atoms_near_the_least": 5, "near_means_within_angstrom": 0.35}, "Cr–Al": {"least_angstrom": 2.57, "mean_angstrom": 2.86, "film_atoms": 8, "film_atoms_near_the_least": 5, "near_means_within_angstrom": 0.35}, "Cr–N": {"least_angstrom": 4.56, "mean_angstrom": 4.72, "film_atoms": 8, "film_atoms_near_the_least": 5, "near_means_within_angstrom": 0.35}}, "in_the_top_angstrom_of_a_cell_of_the_bare_face": "1 Ti and 1 Al", "area_angstrom2": 50.5, "film_principal_strains": [0.0453, -0.0145], "angle_as_laid_between_film_shortest_in_plane_bond_and_face_shortest_repeat_degrees": 11.3, "k_mesh": [5, 3, 1], "crystals": ["Ti₃AlN is indexed in Pm-3m, with a = 4.105 Å, as DFT relaxed it. It started from the Materials Project's entry mp-10675, which PET-MAD relaxed first."], "structure_relaxed_by_PET_MAD": {"cell_angstrom": [[4.105, 4.105, 0.0], [-8.209, 4.105, 0.0], [0.0, 0.0, 25.44]], "elements": ["Ti", "Ti", "Ti", "Al", "Al", "Al", "Ti", "Ti", "Ti", "Ti", "Ti", "Ti", "N", "N", "N", "Ti", "Ti", "Ti", "Al", "Al", "Al", "Ti", "Ti", "Ti", "Ti", "Ti", "Ti", "N", "N", "N", "Cr", "Cr", "Cr", "Cr", "Cr", "Cr", "Cr", "Cr", "Cr", "Cr", "Cr", "Cr", "Cr", "Cr", "Cr", "Cr", "Cr", "Cr", "Cr", "Cr", "Cr", "Cr", "Cr", "Cr", "Cr", "Cr", "Cr", "Cr", "Cr", "Cr", "Cr", "Cr"], "positions_angstrom": [[-2.154, 1.856, 11.905], [-2.254, 6.061, 11.902], [-5.892, 6.431, 11.939], [-4.212, 3.992, 11.892], [-3.856, 8.463, 11.893], [-0.121, 4.004, 11.893], [-2.069, 4.082, 9.797], [-6.157, 4.122, 9.761], [2.054, 4.112, 9.732], [-4.134, 2.034, 9.796], [-4.105, 6.149, 9.731], [0.011, 2.058, 9.759], [-2.065, 2.04, 9.807], [-2.071, 6.15, 9.804], [2.075, 2.081, 9.824], [-2.052, 2.052, 7.698], [-2.052, 6.157, 7.698], [2.052, 2.052, 7.698], [-4.105, 4.105, 7.698], [0.0, 0.0, 7.698], [0.0, 4.105, 7.698], [-2.052, 4.105, 5.819], [-6.157, 4.105, 5.819], [2.052, 4.105, 5.819], [-4.104, 2.052, 5.82], [-4.104, 6.157, 5.82], [0.0, 2.052, 5.82], [-2.052, 2.053, 5.5], [-2.052, 6.158, 5.5], [-6.156, 6.158, 5.5], [3.234, 6.188, 14.006], [0.017, 9.321, 14.111], [5.209, 8.24, 14.11], [-2.033, 7.345, 14.004], [3.542, 3.553, 14.094], [0.318, 6.401, 13.928], [5.606, 5.616, 14.123], [2.279, 8.539, 13.927], [4.597, 4.608, 15.972], [1.498, 7.638, 15.91], [6.656, 6.668, 15.996], [-0.583, 5.613, 15.91], [2.016, 5.132, 15.946], [-1.034, 8.183, 15.937], [4.067, 7.189, 15.936], [1.015, 10.237, 15.945], [3.049, 6.137, 17.857], [-0.03, 9.216, 17.857], [5.101, 8.19, 17.857], [-2.082, 7.163, 17.857], [3.562, 3.572, 17.857], [0.483, 6.65, 17.857], [5.614, 5.624, 17.857], [2.536, 8.703, 17.857], [4.588, 4.598, 19.939], [1.51, 7.676, 19.939], [6.64, 6.65, 19.939], [-0.543, 5.624, 19.939], [2.022, 5.111, 19.94], [-1.056, 8.19, 19.94], [4.075, 7.163, 19.94], [0.996, 10.242, 19.94]]}, "structure_relaxed_by_DFT": {"cell_angstrom": [[4.105, 4.105, 0.0], [-8.209, 4.105, 0.0], [0.0, 0.0, 25.44]], "elements": ["Ti", "Ti", "Ti", "Al", "Al", "Al", "Ti", "Ti", "Ti", "Ti", "Ti", "Ti", "N", "N", "N", "Ti", "Ti", "Ti", "Al", "Al", "Al", "Ti", "Ti", "Ti", "Ti", "Ti", "Ti", "N", "N", "N", "Cr", "Cr", "Cr", "Cr", "Cr", "Cr", "Cr", "Cr", "Cr", "Cr", "Cr", "Cr", "Cr", "Cr", "Cr", "Cr", "Cr", "Cr", "Cr", "Cr", "Cr", "Cr", "Cr", "Cr", "Cr", "Cr", "Cr", "Cr", "Cr", "Cr", "Cr", "Cr"], "positions_angstrom": [[-2.123, 1.953, 11.82], [-2.15, 6.09, 11.819], [-6.024, 6.29, 11.907], [-4.163, 4.019, 11.804], [-3.95, 8.365, 11.871], [-0.089, 4.044, 11.805], [-2.048, 4.084, 9.762], [-6.174, 4.113, 9.772], [2.045, 4.1, 9.777], [-4.126, 2.057, 9.761], [-4.109, 6.149, 9.776], [0.008, 2.037, 9.772], [-2.065, 2.04, 9.755], [-2.065, 6.145, 9.755], [2.06, 2.06, 9.793], [-2.052, 2.052, 7.698], [-2.052, 6.157, 7.698], [2.052, 2.052, 7.698], [-4.105, 4.105, 7.698], [0.0, 0.0, 7.698], [0.0, 4.105, 7.698], [-2.052, 4.105, 5.819], [-6.157, 4.105, 5.819], [2.052, 4.105, 5.819], [-4.104, 2.052, 5.82], [-4.104, 6.157, 5.82], [0.0, 2.052, 5.82], [-2.052, 2.053, 5.5], [-2.052, 6.158, 5.5], [-6.156, 6.158, 5.5], [3.182, 6.148, 14.169], [-0.014, 9.321, 14.167], [5.21, 8.202, 14.168], [-2.068, 7.294, 14.168], [3.576, 3.584, 14.255], [0.477, 6.669, 14.107], [5.648, 5.655, 14.308], [2.559, 8.692, 14.107], [4.624, 4.631, 16.308], [1.548, 7.704, 16.229], [6.679, 6.686, 16.302], [-0.512, 5.66, 16.228], [2.058, 5.152, 16.256], [-1.012, 8.221, 16.272], [4.11, 7.204, 16.272], [1.041, 10.274, 16.255], [3.084, 6.17, 18.34], [0.006, 9.248, 18.34], [5.136, 8.222, 18.34], [-2.047, 7.196, 18.34], [3.597, 3.604, 18.34], [0.519, 6.683, 18.34], [5.65, 5.656, 18.34], [2.571, 8.735, 18.34], [4.623, 4.63, 20.423], [1.545, 7.709, 20.423], [6.676, 6.683, 20.423], [-0.507, 5.656, 20.423], [2.058, 5.143, 20.423], [-1.021, 8.222, 20.423], [4.11, 7.196, 20.423], [1.032, 10.274, 20.423]]}, "run_times": ["search of a film's placings with PET-MAD (62 atoms): 44 s on 16 vCPUs (AMD EPYC).", "r²SCAN+rVV10 relaxation of a slab in our DFT code, 6 runs (30 to 62 atoms): 53 to 781 s each on 16 vCPUs (Intel Xeon)."]}